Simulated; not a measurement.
{"formula": "Pr6CoBr10", "space_group": "P-1", "property": "altermagnetism and spin splitting", "method": {"name": "r²SCAN+rVV10", "program": "our DFT code", "known_error": "Its classing of a given order agreed with a second analysis for all 137 antiferromagnets in our tests, so it is as sure as the calculated order and structure."}, "notes": ["The class leaves out the moments of the 4f electrons that are held in the core, and so holds only while those have no order of their own.", "The remaining notes are on the crystal's structure and ground state.", "Pr is calculated as trivalent, with its 4f electrons held in the core, so their moment and levels are left out. Its PAW file is pslibrary's, regenerated with an added f projector that was set by agreement with VASP.", "Without a U, the gap in r²SCAN+rVV10 of a compound with moments on an open d shell can be several times too narrow.", "r²SCAN+rVV10 can choose the wrong magnetic order, or give one to a crystal that really has none."], "values": {"is_altermagnet_without_4f_moments": false, "largest_spin_moment_within_a_sphere_without_4f_moments_μB": 0.67}, "structure": {"cell": {"a": 7.563, "b": 9.418, "c": 9.277, "alpha": 109.71, "beta": 107.2, "gamma": 97.54}, "sites": [["Pr", "2i", 0.0221, 0.9064, 0.704], ["Pr", "2i", 0.1259, 0.7475, 0.044], ["Pr", "2i", 0.3773, 0.1899, 0.1502], ["Co", "1a", 0, 0, 0], ["Br", "2i", 0.092, 0.8232, 0.3716], ["Br", "2i", 0.1868, 0.6346, 0.7243], ["Br", "2i", 0.2695, 0.4601, 0.0822], ["Br", "2i", 0.377, 0.2802, 0.481], ["Br", "2i", 0.4466, 0.084, 0.8196]], "relaxed_in": "r²SCAN+rVV10", "starting_structure": "a calculated one from the Materials Project"}, "ground_state": {"method": "r²SCAN+rVV10", "program": "our DFT code", "energy_above_hull_meV_per_atom": 0, "magnetic_order_without_4f_moments": "antiferromagnetic"}, "notes_on_the_results": {"notes": ["In the calculated order, spins are opposed in all of the Co–Co pairs at 7.56 Å and in all at 9.28 Å. The real crystal's pattern can be another.", "It isn't an altermagnet, since a translation takes one spin's atoms to the other's, which makes the two spins' bands the same at every k-point. None of the orders that were searched is one.", "The remaining notes are on the crystal's structure and ground state.", "The spins lie 7.6 Å or more apart and hardly couple, so they would be paramagnetic at all but the lowest temperatures."]}}